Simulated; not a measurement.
{"formula": "Ag4MgF7", "space_group": "C2/m", "property": "electric field gradients and quadrupole couplings", "method": {"name": "r²SCAN", "program": "dft", "known_error": "In our tests on 74 crystals, none a known magnet or with a U, 83 quadrupole couplings lay typically 10% from the measured ones, but small ones can be far off, and in four salts with nearly degenerate d orbitals Fe's Mössbauer splittings were mostly 1.6 to 3 times too large."}, "notes": ["The gradients are for atoms at rest. Vzz is the tensor's principal value of largest size. A coupling is the size of eQVzz/h, for the isotope's tabulated quadrupole moment Q (Stone, IAEA, INDC(NDS)-0833, 2021). A site's number counts its element's sites in the structure's order.", "The gradients are those of the magnetic state, whose order, uneven filling of the orbitals or slight distortion can give a site a gradient or an asymmetry that the structure's symmetry forbids. Where it makes a site's atoms differ, the largest is given. An NQR line leaves out the hyperfine field of that order, which would split it.", "The remaining notes are on the crystal's structure and ground state.", "Without a U, r²SCAN can turn an insulating oxide or halide with moments into a metal.", "r²SCAN can give a metal moments that are too large, or that the real one lacks, and can choose the wrong order."], "caution": "Some of these results are doubtful; see the notes after them.", "values": {"sites": {"Ag1": {"Vzz_1e21_V_per_m2": -5.05, "asymmetry": 0.56}, "Ag2": {"Vzz_1e21_V_per_m2": 6.18, "asymmetry": 0.93}, "Mg": {"Vzz_1e21_V_per_m2": -1.46, "asymmetry": 0.73, "Vzz_axis": "along b (towards a neighbouring F)", "isotope": "25Mg", "quadrupole_coupling_size_MHz": 7.03, "highest_NQR_line_MHz": 1.94}, "F1": {"Vzz_1e21_V_per_m2": 2.26, "asymmetry": 0.81}, "F2": {"Vzz_1e21_V_per_m2": 5.19, "asymmetry": 0.99}, "F3": {"Vzz_1e21_V_per_m2": 5.93, "asymmetry": 0.24}, "F4": {"Vzz_1e21_V_per_m2": -6.29, "asymmetry": 0.46}}}, "structure": {"cell": {"a": 15.988, "b": 3.761, "c": 5.452, "beta": 104.96}, "sites": [["Ag", "4i", 0.3119, 0, 0.8369], ["Ag", "4i", 0.4111, 0, 0.4024], ["Mg", "2a", 0, 0, 0], ["F", "2b", 0, 0.5, 0], ["F", "4i", 0.0692, 0, 0.3565], ["F", "4i", 0.1136, 0, -0.0967], ["F", "4i", 0.2627, 0, 0.2958]], "relaxed_in": "r²SCAN", "starting_structure": "a calculated one from the Alexandria database"}, "ground_state": {"method": "r²SCAN", "program": "dft", "energy_above_hull_meV_per_atom": 46, "magnetic_order": "ferromagnetic", "kind_of_order_is_decided_in_this_method": false}, "notes_on_the_results": {"notes": ["At Ag1, Ag2, F1, F2, F3 and F4, a coarser mesh of k-points may change the gradient by up to a quarter, or by 0.04 × 10²¹ V/m² where it is small.", "Where the asymmetry is near 1, Vzz's sign and axis say little.", "The remaining notes are on the crystal's structure and ground state.", "The crystal's relaxation moved far from the starting structure.", "The magnetic order is undecided, since the lowest states are too close to rank with confidence.", "The ground state's Fermi level lies about 0.4 eV below a gap of about 1.2 eV, with 1 hole between them for every 12 atoms."]}, "run_times": {"this_property": ["r²SCAN single point with electric field gradients, 2 runs (12 atoms, spin-polarised): 51 s (675 k-points) and 99 s (1,296 k-points) on 16 vCPUs (AMD EPYC)."]}}